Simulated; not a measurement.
{"formula": "Sr2SnS3", "space_group": "C2/c", "property": "band gap", "method": {"name": "HSE06, without phonons or spin–orbit coupling, but for the values that name the coupling", "program": "dft", "known_error": "In our tests on 150 semiconductors to which it gave 1 to 4 eV, HSE06 missed the measured gap by 0.3 eV on average, and was up to about 1 eV too narrow in ionic ones."}, "notes": ["The change that spin–orbit coupling makes to the gap is from HSE06 made self-consistent with it.", "Coordinates of k are in the reciprocal axes of the conventional cell."], "structure": {"cell": {"a": 13.337, "b": 5.998, "c": 8.417, "beta": 108.39}, "sites": [["Sr", "8f", 0.1659, -0.0001, 0.083], ["Sn", "4e", 0, 0.4942, 0.25], ["S", "4e", 0, 0.06, 0.25], ["S", "8f", 0.1665, 0.4995, 0.0833]], "relaxed_in": "r²SCAN+rVV10", "starting_structure": "a calculated one from the Alexandria database"}, "values": {"band_gap_eV": 2.57, "gap_type": "indirect", "valence_top_at": "zone-boundary point k = (0.5, 0.5, −0.5)", "conduction_bottom_at": "zone-boundary point k = (0.5, 0.5, 0)", "least_direct_gap_eV": 2.61, "least_direct_gap_at": "zone-boundary point k = (0.5, 0.5, 0)", "band_gap_with_spin_orbit_eV": 2.54, "least_direct_gap_with_spin_orbit_eV": 2.58}, "ground_state": {"method": "r²SCAN+rVV10", "program": "dft", "energy_above_hull_meV_per_atom": 43, "band_gap_eV": 2.19, "band_gap_with_spin_orbit_eV": 2.17, "magnetic_order": "none"}, "run_times": {"this_property": ["HSE06 single point with band energies, 2 runs (12 atoms): 13 s (15 k-points, bands at 2 k-points) and 32 s (36 k-points, bands at 3 k-points) on 16 vCPUs (Intel Xeon).", "HSE06+SOC single point with band energies (12 atoms, 15 k-points, bands at 2 k-points): 84 s on 16 vCPUs (Intel Xeon).", "Together these used 34 vCPU-minutes."]}}